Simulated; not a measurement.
{"formula": "HCl", "space_group": "Cmc2_1", "property": "spontaneous polarisation and its reversal", "method": {"name": "r²SCAN+rVV10, by the Berry phase along a path from a relaxed non-polar structure, at 0 K", "program": "The DFT code, with our own scripts for that structure, the path, the branch and the barrier", "known_error": "In our only test against measurement of a route that moves protons, the tilting of thiourea's molecules, the polarisation was 1.9 times the measured one, and in ice a route that passes them between molecules gave one opposite to the molecules' own dipoles."}, "notes": ["The polarisation by this route is the change from the reference, a non-polar structure halfway to the reversed crystal, on the one branch that the Berry phase follows over 5 points of a path from there to the crystal, which are interpolated and not relaxed. It is the charge that this route carries, and one that moves other atoms, or turns whole molecules, can give another size or the opposite sign.", "The reference was relaxed with its symmetry held, and is given with its own axes, origin and order of sites.", "The reference is the top of the path. Another route could be easier.", "The ideal field comes from the path's steepest slope of the energy against the polarisation, with the whole crystal turning over at once. Real crystals switch at far lower fields, by moving the walls between domains, if they don't break down first.", "Of two far references that were found, DFT was given only the one that a learned potential, PET-OMat, chose after relaxing each itself. No value here is the potential's.", "References were sought only in the crystal's primitive cell. An antipolar order that needs a larger cell wasn't tried, and could lie far lower, even below the crystal.", "The remaining notes are on the crystal's structure and ground state.", "In a crystal of molecules, the gap in r²SCAN+rVV10 was typically 35 to 45% narrower than by G₀W₀ in our tests."], "caution": "Some of these results are doubtful; see the notes after them.", "values": {"spontaneous_polarisation_μC_per_cm2": null, "switching_barrier_upper_bound_meV_per_atom": 67.7, "polar_well_depth_upper_bound_meV_per_atom": 67.7, "ideal_switching_field_upper_bound_MV_per_cm": 23.1, "polarisation_by_this_route_μC_per_cm2": 40.8, "its_components_along_the_axes_μC_per_cm2": {"c": 40.8}, "quanta_between_branches_μC_per_cm2": {"c": 114}, "shifts_along_the_polarisation_Å": {"H": 0.34, "Cl": 0.0}, "reference_band_gap_eV": 6.79, "reference_energy_above_the_crystal_meV_per_atom": 67.7, "reference_structure": {"space_group": "Cmcm", "cell": {"a": 5.841, "b": 4.891, "c": 4.596}, "sites": [["H", "4a", 0, 0, 0], ["Cl", "4c", 0, 0.2152, 0.25]]}}, "structure": {"cell": {"a": 5.741, "b": 4.899, "c": 5.121}, "sites": [["H", "4a", 0, 0.0632, 0], ["Cl", "4a", 0, 0.2482, 0.1835]], "relaxed_in": "r²SCAN+rVV10", "starting_structure": "a measured one from the Crystallography Open Database"}, "ground_state": {"method": "r²SCAN+rVV10", "program": "dft", "energy_above_hull_meV_per_atom": 0, "magnetic_order": "none"}, "notes_on_the_results": {"notes": ["The polarisation is given as this route's and not as the crystal's, since the route moves the protons of very small molecules. It may pass them from one molecule to the next, and the molecules' own dipoles then give another size, or the opposite sign.", "The shifts of the crystal's sites run from the reference to the crystal, and are measured from the mean of the Cl atoms. The largest shift in any direction is 0.46 Å, of H.", "The path has a gap at every point that was calculated.", "The search went on to far references, which take a large shear, or a shift of over 1.2 Å for some atom or 0.56 Å as a root mean square. Their paths' values are printed only for comparison, since a real crystal may well not switch by so long a route.", "A far one, in space group Immm, lies 335 meV per atom above the crystal. Its unrelaxed path's barrier is 493 meV per atom, and it carries 40.8 μC/cm².", "The remaining notes are on the crystal's structure and ground state.", "Its volume ends 9% smaller than in the measured structure from which it began. The calculation leaves out thermal and zero-point expansion."]}, "run_times": {"this_property": ["r²SCAN+rVV10 relaxation, 5 runs (4 atoms): from 6 s (144 k-points, 2 steps) to 13 s (128 k-points, 13 steps) on 4 vCPUs (AMD EPYC), summing to 42 s.", "r²SCAN+rVV10 relaxation (4 atoms, 600 k-points, 4 steps): 7 s on 16 vCPUs (AMD EPYC).", "r²SCAN+rVV10 single point with band energies, 5 runs: from 4 s (4 atoms, 144 k-points, bands at 174 k-points) to 7 s (2 atoms, 256 k-points, bands at 497 k-points) on 4 vCPUs, summing to 28 s.", "r²SCAN+rVV10 single point with Berry-phase polarisation, 15 runs (4 atoms): from 3 s (294 k-points) to 7 s (245 k-points) on 4 vCPUs, summing to 80 s.", "The learned potential PET-OMat, screening of polarisation-switching paths (4 atoms, 2 paths): 10 s on 4 vCPUs (AMD EPYC).", "r²SCAN+rVV10 single point (2 atoms, 1,200 k-points): 4 s on 4 vCPUs (AMD EPYC).", "Together these used 13 vCPU-minutes."]}}